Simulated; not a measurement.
{"formula": "LaBr3", "space_group": "P6_3/m", "property": "relaxed structure and ground state", "method": {"name": "r²SCAN", "program": "VASP 6.6.1", "in_general": "The crystal is relaxed with density functional theory in VASP, a plane-wave PAW code, using r²SCAN, a meta-GGA functional, with spin. DFT starts from a learned potential's guess (PET-MAD or PET-OMat) where that lies near the starting structure, and from the starting structure too where the guess goes far. A few collinear magnetic orders are tried wherever a moment survives, and the relaxation keeps the starting symmetry unless such an order lowers it. All this is at 0 K, for perfectly ordered crystals, without zero-point energy, spin–orbit coupling, a Hubbard U or long-range dispersion forces. VASP gives the energies, forces and stresses, and our own optimiser moves the atoms and the cell, with the stress corrected for the finite cutoff."}, "values": {"volume_Å3_per_atom": 31.8, "density_g_per_cm3": 4.94, "formation_energy_eV_per_atom": -2.307, "cohesive_energy_eV_per_atom": 4.28, "band_gap_eV": 3.55, "least_direct_gap_eV": 3.57, "magnetic_order": "none"}, "structure": {"cell": {"a": 8.072, "c": 4.508}, "sites": [["La", "2c", "1/3", "2/3", 0.25], ["Br", "6h", 0.3878, 0.0871, 0.25]], "relaxed_in": "r²SCAN", "starting_structure": "a measured one from the Crystallography Open Database", "before_relaxation": {"space_group": "P6_3/m", "cell": {"a": 7.965, "c": 4.512}, "sites": [["La", "2c", "1/3", "2/3", 0.25], ["Br", "6h", 0.3851, 0.0863, 0.25]]}}, "measured": ["Measured at an unlisted temperature: a = 7.965 Å and c = 4.512 Å (Krämer et al., Zeitschrift für anorganische und allgemeine Chemie 575, 61, 1989; COD 1540318). The relaxed volume is 2.6% larger. In the measured cell, the relaxed fractional coordinates put every atom within 0.02 Å of its measured place."], "notes_on_the_results": {"notes": ["Relaxed LaBr₃: space group P6_3/m, 8 atoms in the primitive cell, 31.80 Å³ per atom, 4.94 g/cm³", "Neighbours: La has 9 Br (6 at 3.10 and 3 at 3.20 Å) [LaBr₉ tricapped trigonal prism]. Br has 3 La (2 at 3.10 and 1 at 3.20 Å).", "Formation energy: −2.307 eV per atom, from double hcp La (space group P6_3/mmc) and solid Br₂ (space group Cmce).", "Cohesive energy: 4.28 eV per atom, from free atoms. The elements' own are La 3.93, Br 1.32. These all leave out spin–orbit coupling, which usually lowers a free atom's energy more than a bound one's, and so would probably lower the crystal's cohesive energy by up to about 0.13 eV per atom.", "Magnetism: no moments survive from a start with parallel spins.", "Band gap (r²SCAN): 3.55 eV, indirect, from Γ to A. The least direct gap is 3.57 eV, at Γ."]}, "run_times": {"this_calculation": ["VASP, r²SCAN single point, 2 runs (8 atoms): 2.0 min (112 k-points) and 2.4 min (36 k-points, spin-polarised, light settings) on 4 vCPUs.", "The learned potential PET-OMat, finite-difference Hessian to precondition DFT's relaxation (8 atoms): 9 s on 4 vCPUs (AMD EPYC).", "VASP, r²SCAN relaxation (8 atoms, 36 k-points, 3 steps): 4.4 min on 4 vCPUs (AMD EPYC).", "VASP, r²SCAN single point with band energies (8 atoms, 45 k-points, bands at 77 k-points): 6.1 min on 4 vCPUs (AMD EPYC).", "Together these used 60 vCPU-minutes."]}}